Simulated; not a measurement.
{"formula": "FeCr2V3(PO4)6", "space_group": "P1", "property": "band gap", "method": {"name": "HSE06, without phonons or spin–orbit coupling", "program": "dft", "known_error": "In our tests on 44 magnetic insulators of 3d metals, HSE06 missed the measured gap, mostly an edge of absorption, by 0.7 eV on average, and was usually too wide."}, "notes": ["The least direct gap is taken within one spin.", "HSE06 can hold up moments and open a false gap in a compound that is really a metal, as many with one d electron or a mixed valence are.", "Coordinates of k are in the reciprocal axes of the conventional cell.", "The remaining notes are on the crystal's structure and ground state.", "r²SCAN+U can choose the wrong magnetic order, or give one to a crystal that really has none.", "With a U, an order of the d orbitals can distort a crystal far more than it really does."], "caution": "The crystal's structure or ground state is in some doubt; see the notes after the results.", "values": {"band_gap_eV": 2.32, "gap_type": "indirect, but nearly direct", "valence_top_at": "zone-boundary point k = (0, 0.5, 0)", "conduction_bottom_at": "zone-boundary point k = (0.5, 0.5, 0.5)", "least_direct_gap_eV": 2.35, "least_direct_gap_at": "zone-boundary point k = (0.5, 0, 0.5)", "sizes_of_the_largest_moments_within_atomic_spheres_μB": {"Fe": 4.01, "Cr": 2.53, "V": 1.49}}, "structure": {"cell": {"a": 8.28, "b": 8.291, "c": 8.34, "alpha": 61.88, "beta": 62, "gamma": 62.04}, "sites": [["Fe", "1a", 0, 0, 0], ["Cr", "1a", 0.1467, 0.1449, 0.1445], ["Cr", "1a", 0.6467, 0.6458, 0.6468], ["V", "1a", 0.2877, 0.2892, 0.2865], ["V", "1a", 0.5024, 0.5043, 0.5065], ["V", "1a", 0.7906, 0.7849, 0.7871], ["P", "1a", 0.1006, 0.6925, 0.3943], ["P", "1a", 0.1935, 0.5987, 0.8963], ["P", "1a", 0.3961, 0.0999, 0.6944], ["P", "1a", 0.5996, 0.8952, 0.1936], ["P", "1a", 0.6939, 0.3939, 0.101], ["P", "1a", 0.8965, 0.1919, 0.5988], ["O", "1a", 0.0403, 0.6438, 0.8183], ["O", "1a", 0.0504, 0.2084, 0.3941], ["O", "1a", 0.0869, 0.8972, 0.2414], ["O", "1a", 0.1432, 0.5385, 0.3189], ["O", "1a", 0.1509, 0.7516, 0.9726], ["O", "1a", 0.2064, 0.3933, 0.048], ["O", "1a", 0.2427, 0.0834, 0.8994], ["O", "1a", 0.2537, 0.6484, 0.472], ["O", "1a", 0.3235, 0.1426, 0.54], ["O", "1a", 0.3936, 0.0488, 0.2099], ["O", "1a", 0.3989, 0.5848, 0.7443], ["O", "1a", 0.4712, 0.2537, 0.6554], ["O", "1a", 0.5383, 0.3224, 0.1375], ["O", "1a", 0.551, 0.8934, 0.7101], ["O", "1a", 0.5833, 0.7407, 0.3993], ["O", "1a", 0.6447, 0.822, 0.0392], ["O", "1a", 0.6507, 0.4679, 0.2542], ["O", "1a", 0.7104, 0.5488, 0.8946], ["O", "1a", 0.7427, 0.3972, 0.5845], ["O", "1a", 0.7524, 0.9705, 0.1565], ["O", "1a", 0.8236, 0.0365, 0.6393], ["O", "1a", 0.8953, 0.7057, 0.5476], ["O", "1a", 0.8998, 0.2405, 0.0835], ["O", "1a", 0.9717, 0.1492, 0.7525]], "relaxed_in": "r²SCAN+U (U = 2.5 eV on Fe, 1 eV on Cr and 1 eV on V)", "starting_structure": "a calculated one from the Materials Project"}, "ground_state": {"method": "r²SCAN+U", "program": "dft", "energy_above_hull_meV_per_atom": 56, "band_gap_eV": 0.97, "magnetic_order": "ferrimagnetic", "kind_of_order_is_decided_in_this_method": false}, "notes_on_the_results": {"notes": ["Both edges belong to the minority spin.", "The remaining notes are on the crystal's structure and ground state.", "The crystal's structure is within 0.1 Å of space group R3.", "The crystal's relaxation began in space group R3 with 36 atoms in the primitive cell, and didn't keep that symmetry.", "The magnetic order is undecided, since the lowest states are too close to rank with confidence."]}, "run_times": {"this_property": ["HSE06 single point with band energies (36 atoms, 3×3×3 k-mesh, bands at 8 k-points, spin-polarised): 4.8 min on 32 vCPUs (Intel Xeon)."]}}